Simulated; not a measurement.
{"formula": "Mn6Ni16Si7", "space_group": "Fm-3m", "property": "Raman spectrum", "method": {"name": "harmonic modes at Γ, from force constants by displacements in r²SCAN", "program": "The DFT code, with our own scripts for the modes and their symmetries", "known_error": "In our tests on 8 metals, half of 23 measured Raman lines were met within 2.1%, but three were 13 to 15% off."}, "notes": ["The lines' areas aren't calculated.", "The magnetic order has less symmetry than the atoms, and the modes are averaged over its domains, so any splitting that it causes is left out.", "Scattering by magnons is left out.", "The k-points can move a metal's low modes far: in our tests a denser mesh raised one by half in one metal, and made a large imaginary one real in another.", "The remaining notes are on the crystal's structure and ground state.", "r²SCAN can give a metal moments that are too large, or that the real one lacks, and can choose the wrong order."], "caution": "Some of these results are doubtful; see the notes after them.", "structure": {"cell": {"a": 11.044}, "sites": [["Mn", "24e", 0.3007, 0, 0], ["Ni", "32f", 0.1179, 0.1179, 0.1179], ["Ni", "32f", 0.3337, 0.3337, 0.3337], ["Si", "4a", 0, 0, 0], ["Si", "24d", 0, 0.25, 0.25]], "relaxed_in": "r²SCAN", "starting_structure": "a measured one from the Crystallography Open Database"}, "values": {"lines_allowed_by_symmetry": 11, "strongest_line_cm-1": null, "strongest_line_percent_of_area": null, "strongest_line_efficiency_1e-9_per_cm_per_sr": null, "total_efficiency_1e-9_per_cm_per_sr": null, "lines": [{"frequency_cm-1": 112, "symmetry": "Eg", "kinetic_energy_and_motion": "Mn 90%"}, {"frequency_cm-1": 122, "symmetry": "A1g", "kinetic_energy_and_motion": "Mn 98%"}, {"frequency_cm-1": 125, "symmetry": "T2g", "kinetic_energy_and_motion": "Ni 70%, Mn 30%"}, {"frequency_cm-1": 192, "symmetry": "T2g", "kinetic_energy_and_motion": "Ni 89%"}, {"frequency_cm-1": 193, "symmetry": "Eg", "kinetic_energy_and_motion": "Ni 90%"}, {"frequency_cm-1": 206, "symmetry": "T2g", "kinetic_energy_and_motion": "Mn 50%, Ni 50%"}, {"frequency_cm-1": 215, "symmetry": "A1g", "kinetic_energy_and_motion": "Ni 99%"}, {"frequency_cm-1": 222, "symmetry": "T2g", "kinetic_energy_and_motion": "Ni 92%"}, {"frequency_cm-1": 283, "symmetry": "Eg", "kinetic_energy_and_motion": "Ni 100%"}, {"frequency_cm-1": 293, "symmetry": "T2g", "kinetic_energy_and_motion": "Ni 99%"}, {"frequency_cm-1": 294, "symmetry": "A1g", "kinetic_energy_and_motion": "Ni 100%"}], "optical_modes_by_where_symmetry_allows_them": {"Raman": "3A1g + 3Eg + 5T2g", "infrared": "9T1u", "neither Raman nor infrared": "3A2u + 3Eu + 3T1g + 5T2u"}}, "ground_state": {"method": "r²SCAN", "program": "dft", "energy_above_hull_meV_per_atom": 0, "magnetic_order": "antiferromagnetic"}, "notes_on_the_results": {"notes": ["In r²SCAN the crystal has no gap, so any laser would be in resonance.", "A separate calculation of its harmonic spectrum, by frozen waves, found no imaginary mode at its own wavevectors.", "The remaining notes are on the crystal's structure and ground state.", "In its magnetic order, a distortion shifts atoms by up to 0.05 Å, which is averaged out in the structure that is given."]}, "run_times": {"this_property": ["r²SCAN finite-difference Γ-point phonons with their ground state (58 atoms, 150 k-points, spin-polarised): 13 h on 32 vCPUs (Intel Xeon)."]}}